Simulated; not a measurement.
{"formula": "Li3GdAs2", "space_group": "P-3m1", "property": "Bader charges", "method": {"name": "r²SCAN, with Bader's analysis of the density", "program": "our DFT code", "known_error": "In our tests on over 100 crystals, our DFT code's and VASP's mean charges of an element differed by 0.01 e in the median, and by about 0.3 e at most, in perchlorates, where our DFT code's match a calculation with all the electrons."}, "notes": ["A Bader charge is not an oxidation state: in a salt it's usually smaller, and in an alloy it also counts how the atoms share the space.", "Our own script averages the atoms' charges, and gives any maximum of the density on a bond between two like atoms of a non-metal or metalloid to those atoms.", "The remaining notes are on the crystal's structure and ground state.", "r²SCAN can choose the wrong magnetic order, or give one to a crystal that really has none."], "caution": "The crystal's structure or ground state is in some doubt; see the notes after the results.", "structure": {"cell": {"a": 4.244, "c": 6.829}, "sites": [["Li", "1a", 0, 0, 0], ["Li", "2d", "1/3", "2/3", 0.1453], ["Gd", "1b", 0, 0, 0.5], ["As", "2d", "1/3", "2/3", 0.7528]], "relaxed_in": "r²SCAN", "starting_structure": "a calculated one, made by putting other elements into a structure from the Materials Project or the Crystallography Open Database and relaxing it with the learned potential PET-OMat"}, "values": {"mean_charges_e": {"Li": 0.85, "Gd": 1.71, "As": -2.14}, "mean_basin_volumes_Å3": {"Li": 3.6, "Gd": 18.4, "As": 38.7}}, "ground_state": {"method": "r²SCAN", "program": "our DFT code", "energy_above_hull_meV_per_atom": 0, "magnetic_order": "antiferromagnetic", "kind_of_order_is_decided_in_this_method": false}, "notes_on_the_results": {"notes": ["The remaining notes are on the crystal's structure and ground state.", "The magnetic order is undecided, since the lowest states are too close to rank with confidence.", "The gap depends on the order: in r²SCAN and on the same k-points, another state, with a net moment of 7.0 μB per formula unit, has a gap that is 0.32 eV narrower.", "In r²SCAN, a gap as narrow as this crystal's is often half the real one, or less."]}, "run_times": {"this_property": ["Our DFT code, r²SCAN single point with Bader charges (12 atoms, 225 k-points, spin-polarised): 44 s on 4 vCPUs (Intel Xeon)."]}}